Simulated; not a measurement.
{"formula": "LiLaOTe", "space_group": "P4/nmm", "property": "orbital make-up of the electronic states", "method": {"name": "r²SCAN, with Löwdin's projections of the states", "program": "our DFT code", "known_error": "In our tests on 61 crystals, our DFT code and VASP agreed within 0.05 eV on a centre and 1 point on a share nine times in ten, but another choice of orbitals often changes a share by 10 to 60% of itself, and typically moves a centre by 0.1 eV, or by 0.3 for an early metal's d and 0.7 for a metal's p."}, "notes": ["Our DFT code projects the states on free atoms' orbitals, made orthogonal by Löwdin's method, and our own script averages over energy, so counts and shares are approximate.", "A shell's centre is the mean energy of the middle 80% of its filled states, over all its element's atoms, and its marks are the means around their 10% and 90% points. Its count includes its share of the bonds, so a formally empty shell has one too.", "What a shell has below the lowest energy that is counted, as in the 2s bands of N, O and F, is left out, so its count can be short.", "Energies are from the valence-band top, and states are counted down to −12 eV, or −17 for Te 5s. A shell may have gaps between its marks, so its centre is a mean and needn't be a level. Weight in a distant band can pull a mark far out, and the centre too.", "The shares of the highest filled and the lowest empty state are means over any states that are degenerate with them. Those within 0.3 eV can differ, since a flatter band nearby can outweigh that state.", "The rest of the states lies in shells that aren't named, such as most elements' outer s, or in no orbital, as between the atoms. Most metals' empty p shells aren't projected on, so their neighbours' counts and shares take in part of that weight.", "The d shell of La is wide enough to take in part of the neighbours' states, so its weight in the filled states can be too high.", "The f shell of La is empty in the free atom, so its count is mixed in from other states, and its weight in the filled states depends much on the projection.", "r²SCAN puts the empty f levels of La too low, so their share of the lowest empty states can be too high.", "These states are calculated without spin–orbit coupling, which would split Te 5p.", "The remaining notes are on the crystal's structure and ground state.", "The gap in r²SCAN is typically 20 to 30% too narrow, by our tests.", "With spin–orbit coupling a gap in r²SCAN is usually too narrow, so it needn't be nearer the real one than the gap without."], "structure": {"origin_choice": 2, "cell": {"a": 4.231, "c": 9.688}, "sites": [["Li", "2a", 0.75, 0.25, 0], ["La", "2c", 0.25, 0.25, 0.381], ["O", "2b", 0.75, 0.25, 0.5], ["Te", "2c", 0.25, 0.25, 0.8188]], "relaxed_in": "r²SCAN", "starting_structure": "a calculated one from the Alexandria database"}, "values": {"filled_shells": {"La 5d": {"electrons_per_atom": 1.3, "centre_eV": -3.14, "lower_mark_eV": -5.4, "upper_mark_eV": -1.4}, "La 4f": {"electrons_per_atom": 0.2, "centre_eV": -2.36, "lower_mark_eV": -3.6, "upper_mark_eV": -0.8}, "O 2p": {"electrons_per_atom": 4.7, "centre_eV": -3.06, "lower_mark_eV": -3.7, "upper_mark_eV": -2.0}, "Te 5s": {"electrons_per_atom": 1.7, "centre_eV": -10.0, "lower_mark_eV": -10.3, "upper_mark_eV": -9.5}, "Te 5p": {"electrons_per_atom": 5.0, "centre_eV": -1.5, "lower_mark_eV": -2.8, "upper_mark_eV": -0.5}}, "shares_within_0.3_eV_of_the_valence_band_top_percent": {"Te 5p": 87, "La 5d": 5, "O 2p": 4, "La 4f": 2, "the rest": 2}, "shares_within_0.3_eV_of_the_conduction_band_bottom_percent": {"La 5d": 53, "La 4f": 8, "O 2p": 3, "Te 5s": 2, "Te 5p": 1, "the rest": 33}, "shares_of_the_highest_filled_state_percent": {"Te 5p": 88, "O 2p": 6, "La 5d": 3, "La 4f": 1, "the rest": 1}, "shares_of_the_lowest_empty_state_percent": {"La 5d": 56, "O 2p": 4, "La 4f": 2, "Te 5s": 2, "the rest": 36}}, "ground_state": {"method": "r²SCAN", "program": "our DFT code", "energy_above_hull_meV_per_atom": 0, "magnetic_order": "none"}, "run_times": {"this_property": ["Our DFT code, r²SCAN single point with density of states (8 atoms, 108 k-points, 1,014-point k-mesh for the density of states): 6 s on 16 vCPUs (AMD EPYC)."]}}